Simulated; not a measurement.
{"formula": "Hf3Fe4P4", "space_group": "Immm", "property": "relaxed structure and formation energy", "method": {"name": "r²SCAN", "program": "dft", "known_error": "On magnetic metals in our tests, it missed measured formation enthalpies by 0.08 eV per atom and volumes by 2% on average. Its competing phases and elements may have used any of our builds. Put on one zero, their energies agreed within 0.13 meV per atom in nine of ten, but about one magnetic run in fifty ended in another state."}, "notes": ["A learned potential took the relaxation's first steps, and DFT finished it. No distortion of lower symmetry was looked for, except any that an order of spins or orbitals brings, so the crystal may be unstable against one.", "The values with spin–orbit coupling rest on a further run, with no atom moved and the spins started along c. All the others leave it out.", "The hull is built from a list of measured and predicted phases of these elements, in the same method. Most of those were relaxed by a learned potential and then loosely by DFT, which in a few left the potential's cell as it was.", "In our tests the cohesive energies of 22 transition metals missed by 0.4 eV per atom on average, and a compound carries its elements' errors in proportion.", "The states at the Fermi level are averaged over about 0.1 eV.", "A label such as Hf1 counts that element's sites, in the structure's order.", "The formation energy is relative to hcp Hf, ferromagnetic bcc Fe and black P (measured enthalpies usually start from red P or else from white P, which lies higher).", "Our list of phases has no other structure of this formula, so none was compared.", "r²SCAN puts the magnetic metals Cr, Fe and Co too low in energy beside many of their compounds, so one that has been made can seem unstable, most of all where that element is among its competing phases. In our tests, the formation energies of CoSb, Co₂P, Zr₂Co, HfCo₂, FeGe, FeSi and Cr₃Si lay about 0.1 to 0.2 eV per atom above measured ones, but those of Pt's alloys with Cr or Fe (CrPt₃, FePt, FePt₃ and Fe₃Pt) lay about as far below.", "r²SCAN can give a metal moments that are too large, or that the real one lacks, and can choose the wrong order."], "caution": "Some of these results are doubtful; see the notes after them.", "structure": {"cell": {"a": 3.502, "b": 6.996, "c": 12.439}, "sites": [["Hf", "2a", 0, 0, 0], ["Hf", "4j", 0.5, 0, 0.3812], ["Fe", "8l", 0, 0.3032, 0.3234], ["P", "4h", 0, 0.2127, 0.5], ["P", "4i", 0, 0, 0.2223]], "relaxed_in": "r²SCAN", "before_relaxation": {"source": "a calculated one from the Alexandria database", "space_group": "Immm", "cell": {"a": 3.667, "b": 6.509, "c": 12.211}, "sites": [["Hf", "2a", 0, 0, 0], ["Hf", "4j", 0.5, 0, 0.3774], ["Fe", "8l", 0, 0.3014, 0.3246], ["P", "4h", 0, 0.2084, 0.5], ["P", "4i", 0, 0, 0.2191]]}}, "values": {"formation_energy_eV_per_atom": -0.823, "energy_above_hull_meV_per_atom": 72, "cohesive_energy_eV_per_atom": 5.49, "band_gap_eV": 0.0, "states_at_fermi_level_per_eV_per_atom": 0.58, "unenhanced_sommerfeld_coefficient_mJ_per_K2_per_mol_of_atoms": 1.36, "density_g_per_cm3": 9.62, "volume_Å3_per_atom": 13.85, "magnetic_order": "ferromagnetic", "kind_of_order_is_decided_in_this_method": false, "net_moment_μB_per_formula_unit": 7.9, "formation_energy_with_spin_orbit_eV_per_atom": -0.822, "band_gap_with_spin_orbit_eV": 0.0, "states_at_fermi_level_with_spin_orbit_per_eV_per_atom": 0.58, "dimensions_of_bonding": 3, "is_polar": false, "nearest_neighbours_Å": {"Fe–P": 2.29, "Hf–P": 2.64}, "neighbours": {"Hf1": "6 P (4 at 2.67 and 2 at 2.77 Å), 8 Fe at 3.13 Å and 6 Hf (2 at 3.50 and 4 at 3.80 Å) [HfP₆ octahedron, angles 82 to 98°]", "Hf2": "6 P (2 at 2.64 and 4 at 2.73 Å), 6 Fe (4 at 2.84 and 2 at 2.89 Å) and 5 Hf (1 at 2.96, 2 at 3.50 and 2 at 3.80 Å) [distorted HfP₆ trigonal prism]", "Fe": "4 P (1 at 2.29, 2 at 2.30 and 1 at 2.47 Å), 3 Fe (2 at 2.64 and 1 at 2.75 Å) and 5 Hf (2 at 2.84, 1 at 2.89 and 2 at 3.13 Å) [FeP₄ tetrahedron, angles 99 to 114°]", "P1": "2 Fe at 2.29 Å (148° apart) and 6 Hf (2 at 2.67 and 4 at 2.73 Å)", "P2": "6 Fe (4 at 2.30 and 2 at 2.47 Å) and 3 Hf (2 at 2.64 and 1 at 2.77 Å)"}, "lowest_mixture_of_other_formulas": [{"formula": "HfFe5P3", "space_group": "P2_1/m", "share_of_atoms": 0.409, "formation_energy_eV_per_atom": -0.572, "structure_is_by_analogy": true}, {"formula": "HfFeP", "space_group": "P-62m", "share_of_atoms": 0.409, "formation_energy_eV_per_atom": -0.975, "structure_is_by_analogy": true}, {"formula": "HfP", "space_group": "P6_3/mmc", "share_of_atoms": 0.182, "formation_energy_eV_per_atom": -1.437, "structure_is_from": "the Materials Project"}], "energy_above_that_mixture_meV_per_atom": 72}, "notes_on_the_results": {"notes": ["Through its 6 P, Hf1 shares edges with 6 Hf and 8 Fe, and corners with 12 Hf (Hf–P–Hf 138 to 146°) and 4 Fe. Through its 6 P, Hf2 shares faces with 3 Hf, edges with 4 Hf and 6 Fe, and corners with 6 Hf (Hf–P–Hf 138 to 146°) and 8 Fe. Through its 4 P, Fe shares edges with 5 Hf and 3 Fe, and corners with 5 Hf and 10 Fe (Fe–P–Fe 99 to 151°).", "The magnetic order is undecided, since the lowest states are too close to rank with confidence."]}, "run_times": {"relaxation_and_ground_state": ["The learned potential PET-OMat, first guess at the structure, which DFT may not use (11 atoms): 12 s on 4 vCPUs (AMD EPYC).", "r²SCAN single point, 11 runs (11 atoms): from 10 s (288 k-points, light settings) to 41 s (288 k-points, spin-polarised, light settings) on 4 vCPUs (AMD EPYC), summing to 4.8 min.", "r²SCAN single point, 38 runs (spin-polarised): from 10 s (11 atoms, 432 k-points, light settings) to 96 s (22 atoms, 384 k-points) on 16 vCPUs (AMD EPYC), summing to 21 min.", "r²SCAN relaxation, 11 runs (spin-polarised): from 15 s (11 atoms, 288 k-points, 4 steps) to 91 s (22 atoms, 135 k-points, 7 steps) on 16 vCPUs (AMD EPYC), summing to 9.1 min.", "r²SCAN single point with band energies (11 atoms, 648 k-points, bands at 249 k-points, spin-polarised): 34 s on 16 vCPUs (AMD EPYC).", "r²SCAN single point with density of states (11 atoms, 135 k-points, 1,080-point k-mesh for the density of states, spin-polarised): 18 s on 16 vCPUs (AMD EPYC).", "r²SCAN+SOC single point with density of states (11 atoms, 135 k-points, 1,080-point k-mesh for the density of states): 70 s on 16 vCPUs (AMD EPYC).", "Together these used 8.8 vCPU-hours."]}}